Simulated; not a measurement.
{"formula": "NaYb(C4H4O6)(C8H4O4)·2H2O", "space_group": "C222_1", "property": "a calculation that gave no result", "of": {"calculation": "the peeling of one layer"}, "method": {"name": "the peeling of one layer, for the crystal as relaxed in r²SCAN+rVV10", "program": "The DFT code for the ground state"}, "notes": ["The remaining notes are on the crystal's structure and ground state.", "r²SCAN binds trivalent Yb too weakly, by about 0.6 eV for each Yb atom beyond its usual error, and divalent YbCl₂ by 0.4, in our tests against measurement. It also puts Yb's filled 4f levels too high, which narrows the gap of a compound of divalent Yb or closes it.", "Beside the open 4f shell of trivalent Ce, Eu or Yb, the gap in r²SCAN+rVV10 usually opens at the 4f levels, and was 4 to 8 times too narrow in our tests on five oxides.", "r²SCAN+rVV10 can choose the wrong magnetic order, or give one to a crystal that really has none."], "caution": "Some of these results are doubtful; see the notes after them.", "structure": {"cell": {"a": 6.755, "b": 30.194, "c": 7.349}, "sites": [["Na", "4b", 0, 0.1427, 0.25], ["Yb", "4b", 0, 0.6958, 0.25], ["H", "8c", 0.1218, 0.1038, 0.5969], ["H", "8c", 0.1071, 0.0984, 0.9133], ["H", "8c", 0.1089, 0.3498, 0.3881], ["H", "8c", 0.1834, 0.0523, 0.2367], ["H", "8c", 0.1836, 0.03, 0.7672], ["H", "8c", 0.2238, 0.292, 0.2306], ["C", "4b", 0, 0.4156, 0.25], ["C", "4b", 0, 0.465, 0.25], ["C", "4b", 0, 0.557, 0.25], ["C", "4b", 0, 0.6059, 0.25], ["C", "8c", 0.0913, 0.2868, 0.3133], ["C", "8c", 0.1102, 0.2432, 0.4138], ["C", "8c", 0.1792, 0.466, 0.7423], ["C", "8c", 0.1786, 0.4882, 0.2593], ["O", "8c", 0.0121, 0.1007, 0.5131], ["O", "8c", 0.046, 0.2418, 0.573], ["O", "8c", 0.0743, 0.3206, 0.4465], ["O", "8c", 0.1595, 0.3952, 0.2864], ["O", "8c", 0.1619, 0.3727, 0.7501], ["O", "8c", 0.1861, 0.2106, 0.3312]], "relaxed_in": "r²SCAN+rVV10", "starting_structure": "a measured one from the Crystallography Open Database"}, "ground_state": {"method": "r²SCAN+rVV10", "program": "dft", "energy_above_hull_meV_per_atom": 131, "magnetic_order": "ferromagnetic", "kind_of_order_is_decided_in_this_method": false}, "notes_on_the_results": {"notes": ["Those differ slightly, which adds to the error of any difference between the runs, and can by itself fail a check.", "One of the crystal's layers was to be taken out into vacuum, but the free layer's band gap or moments differ so much from the crystal's that its magnetic electrons may have settled in another state, so the two energies aren't compared.", "The remaining notes are on the crystal's structure and ground state.", "The magnetic order is undecided, since the lowest states are too close to rank with confidence."]}, "run_times": {"this_calculation": ["r²SCAN+rVV10 single point, 3 runs (76 atoms, spin-polarised): from 86 s to 2.0 min (both of those: 25 k-points, cell with vacuum) on 16 vCPUs (AMD EPYC), summing to 5.2 min.", "r²SCAN+rVV10 single point, 2 runs (76 atoms, 25 k-points, spin-polarised, cell with vacuum): 20 to 36 min each on 32 vCPUs (AMD EPYC).", "Together these used 31 vCPU-hours."]}}